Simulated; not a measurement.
{"formula": "Ag2Hf(PO4)2", "space_group": "P-3", "property": "Seebeck coefficient against doping and temperature", "of": {"carriers": "holes"}, "method": {"name": "Boltzmann equation at a constant relaxation time, on HSE06's bands with spin–orbit coupling, as our own script fitted them to its levels and r²SCAN's", "program": "The DFT code and BoltzTraP2 26.3.1", "known_error": "In our only tests with gaps over 1 eV in r²SCAN, on three oxides and TiCoSb, whose gaps reach 2.2 eV, it fell short of all 14 measured coefficients, typically by a third. Our checks add no k-points between the lines that a note describes, so a value can occasionally be off by several times what they show, above all where many bands cross near an edge, as in a supercell."}, "notes": ["Each mass is that of one parabolic band with as many holes and the same conductivity or Seebeck coefficient.", "The values without an axis are for grains of all orientations side by side.", "While one sign of carrier conducts, the coefficient depends on how the relaxation time changes with energy, and not on its length. The second set of values has scattering in proportion to the density of states, which in doped crystals missed measurements by more, nearly always falling short, and sometimes had the wrong sign.", "Doping only moves the Fermi level in the static crystal's bands, which is crude at 10²¹ per cm³. Phonon drag and polarons are left out, and whether the crystal can be so doped or so heated isn't calculated.", "The remaining notes are on the crystal's structure and ground state.", "r²SCAN puts Cu's and Ag's filled d levels too high, so such a compound's gap is typically 0.8 to 1.5 eV too narrow, and can close."], "caution": "Some of these results are doubtful; see the notes after them.", "values": {"net_doping_per_cm3": [1e+18, 1e+19, 1e+20, 1e+21], "seebeck_coefficient_microvolt_per_K": {"300 K": [786, 588, 389, 190], "600 K": [834, 635, 437, 237], "900 K": [857, 659, 460, 260]}, "seebeck_coefficient_with_scattering_by_density_of_states_microvolt_per_K": {"300 K": [761, 562, 364, 167], "600 K": [822, 623, 425, 226], "900 K": [856, 657, 459, 260]}, "seebeck_coefficient_by_axis_microvolt_per_K": {"a": {"300 K": [783, 585, 386, 186], "600 K": [833, 635, 436, 237], "900 K": [862, 664, 465, 266]}, "c": {"300 K": [788, 589, 391, 193], "600 K": [834, 636, 437, 238], "900 K": [854, 656, 457, 257]}}, "conductivity_over_relaxation_time_1e18_per_ohm_m_s": {"300 K": [0.0052, 0.052, 0.52, 4.7], "600 K": [0.003, 0.03, 0.3, 2.8], "900 K": [0.002, 0.02, 0.2, 1.9]}, "conductivity_over_relaxation_time_by_axis_1e18_per_ohm_m_s": {"a": {"300 K": [0.0029, 0.029, 0.29, 2.6], "600 K": [0.0016, 0.016, 0.16, 1.5], "900 K": [0.0011, 0.011, 0.11, 1.0]}, "c": {"300 K": [0.0098, 0.098, 0.97, 8.9], "600 K": [0.0057, 0.057, 0.56, 5.3], "900 K": [0.0038, 0.038, 0.38, 3.6]}}, "fermi_level_below_the_valence_band_top_eV": {"300 K": [-0.19, -0.13, -0.07, 0.0], "600 K": [-0.43, -0.31, -0.19, -0.06], "900 K": [-0.68, -0.5, -0.32, -0.14]}, "conductivity_mass_in_electron_masses": {"300 K": [5.4, 5.4, 5.5, 6.0], "600 K": [9.5, 9.5, 9.5, 10], "900 K": [14, 14, 14, 15]}, "seebeck_mass_in_electron_masses": {"300 K": [9.6, 9.6, 9.6, 8.8], "600 K": [7.0, 7.0, 6.9, 6.6], "900 K": [5.6, 5.6, 5.5, 5.3]}, "highest_power_factor_over_relaxation_time_1e10_W_per_m_K2_s": {"300 K": 17, "600 K": 16, "900 K": 13}, "doping_at_that_power_factor_per_cm3": {"300 K": 1e+21, "600 K": 1e+21, "900 K": 1e+21}, "seebeck_coefficient_at_that_power_factor_microvolt_per_K": {"300 K": 190, "600 K": 237, "900 K": 260}, "gap_of_these_bands_eV": 4.68}, "structure": {"cell": {"a": 5.025, "c": 8.416}, "sites": [["Ag", "2d", "1/3", "2/3", 0.3482], ["Hf", "1a", 0, 0, 0], ["P", "2d", "1/3", "2/3", 0.7901], ["O", "2d", "1/3", "2/3", 0.6119], ["O", "6g", 0.0652, 0.3614, 0.8556]], "relaxed_in": "r²SCAN", "starting_structure": "a calculated one, made by putting other elements into a structure from the Materials Project or the Crystallography Open Database and relaxing it with the learned potential PET-OMat"}, "ground_state": {"method": "r²SCAN", "program": "dft", "energy_above_hull_meV_per_atom": 51, "magnetic_order": "none"}, "notes_on_the_results": {"notes": ["The holes are so heavy that they may hop rather than move in bands, which the calculation assumes.", "The bands are r²SCAN's, corrected by a fit to HSE06's own levels at 38 k-points. Near the edges the fit misses a point that is left out of it by about 2 meV, on average.", "The bands have a gap of 4.68 eV, against a gap of 3.32 eV in r²SCAN with spin–orbit coupling.", "Within 0.3 eV of their top, the valence bands have maxima at a point near k = (0.67, −0.33, 0.38) (2 valleys), at a point near k = (0.57, −0.14, 0.29) (6 valleys, 0.09 eV lower), at a point near k = (0.67, −0.33, 0.25) (2 valleys, 0.14 eV lower) and at Γ (one valley, 0.26 eV lower). Here k is in the reciprocal axes of the conventional cell. Valleys with a barrier of under 15 meV between them count as one. Where two bands cross, the interpolation can make the crossing look like a valley.", "The sums count the calculated bands' states within 1.2 eV of the band edges, with BoltzTraP2's limit on the Fermi function's argument (fd._FD_XMAX) set to 60. For the second set, our script finds the mean squared velocity at each energy in bins of 0.005 meV, on up to eight randomly shifted k-meshes.", "BoltzTraP2 interpolated the bands from 271 k-points that symmetry leaves distinct, and misses further points near the edges by about 1 meV. The crystal's lattice planes lie up to 8.4 Å apart, so each k-point near a band edge was put on a line of 12 across the zone, at right angles to those planes. As a check, the sums were repeated with lines of half as many, and with a Fourier series that is smoother from one line to the next, each time with other random shifts. That changes the given tables of Seebeck coefficients and conductivities by 3% or less, with a coefficient's size taken as at least 86 μV/K and at most 500.", "The highest power factor is sought among the dopings of 10¹⁷ to 10²¹ per cm³ that give the coefficient the carriers' own sign, and leave the Fermi level within 0.5 eV of the gap. At 300, 600 and 900 K it is still rising at one of those limits."]}, "run_times": {"this_property": ["r²SCAN+SOC single point with band energies, 5 runs (13 atoms, 75 k-points): from 7 s (bands at 8 k-points) to 15 s (bands at 65 k-points) on 16 vCPUs (AMD EPYC), summing to 49 s.", "Gaussian-process model of a hybrid's correction to the bands, 3 runs: 1 s each on 4 vCPUs (AMD EPYC), summing to 3 s.", "HSE06+SOC single point with band energies, 2 runs (13 atoms, 32 k-points, light settings): 82 s (bands at 18 k-points) and 87 s (bands at 12 k-points) on 16 vCPUs (AMD EPYC).", "r²SCAN+SOC single point with band energies, 2 runs (13 atoms, 75 k-points): 45 s (bands at 100 k-points) and 58 s (bands at 99 k-points) on 16 vCPUs (Intel Xeon).", "BoltzTraP2, band interpolation and Boltzmann transport, 3 runs (13 atoms, 11 bands): from 19 s to 20 s (both of those: 271 irreducible k-points) on 4 vCPUs (Intel Xeon), summing to 58 s.", "BoltzTraP2, band interpolation and search for valleys (13 atoms, 11 bands, 78 irreducible k-points): 3 s on 4 vCPUs (Intel Xeon).", "Together these used 90 vCPU-minutes."]}}